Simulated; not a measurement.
{"formula": "NaCd2Cl5", "space_group": "Cmcm", "property": "refractive index and optical absorption", "method": {"name": "r²SCAN+rVV10 by independent particles, moved to HSE06's gap, without excitons, local fields, phonons or spin–orbit coupling", "program": "dft", "known_error": "In our tests on 54 crystals with direct gaps over 1.2 eV, it missed the refractive index measured below the gap by 3% on average, while Abbe numbers were about a quarter too high, and absorption near the edge was often only half the measured."}, "notes": ["The onsets rest on HSE06's gap, which is too narrow in such halides, and leave out excitons, which lower a real edge and so take back part of that error. In our tests on five, that gap lay from 1.5 eV under the measured edge of absorption to 0.3 above it.", "The remaining notes are on the crystal's structure and ground state.", "The gap of a halide in r²SCAN+rVV10 is typically 25 to 35% too narrow, by our tests."], "structure": {"cell": {"a": 5.269, "b": 12.614, "c": 12.892}, "sites": [["Na", "4c", 0, 0.2205, 0.25], ["Cd", "8f", 0, 0.1393, 0.5585], ["Cl", "4c", 0, 0.7799, 0.25], ["Cl", "8f", 0, 0.0519, 0.1213], ["Cl", "8f", 0, 0.3242, 0.0512]], "relaxed_in": "r²SCAN+rVV10", "starting_structure": "a calculated one from the Alexandria database"}, "values": {"refractive_index_at_long_wavelengths": 1.74, "electronic_permittivity": 3.02, "refractive_index_at_589_nm": 1.77, "refractive_index_at_589_nm_by_polarisation": {"along a": 1.76, "along b": 1.76, "along c": 1.78}, "birefringence_at_long_wavelengths": 0.02, "birefringence_at_589_nm": 0.022, "abbe_number": 34, "onset_of_direct_absorption_at_1_per_μm_eV": 4.91, "onset_above_band_gap_eV": 0.8, "onset_of_direct_absorption_at_10_per_μm_eV": 5.38, "direct_absorption_at_589_nm_per_μm": 0, "efficiency_of_an_ideal_solar_cell_0.5_μm_thick_by_direct_absorption_percent": 0.0}, "ground_state": {"method": "r²SCAN+rVV10", "program": "dft", "energy_above_hull_meV_per_atom": 60, "magnetic_order": "none"}, "notes_on_the_results": {"notes": ["Every transition is moved up by 0.76 eV, which makes the least direct gap 4.21 eV, as in HSE06. The band gap in HSE06 is 4.11 eV, and without phonons nothing is absorbed between the two.", "The transition across r²SCAN+rVV10's least direct gap, at Γ, is weak: its Kane energy 2|p|²/m is 0.28 eV, as a mean over polarisations (0.00 along a, 0.00 along b and 0.85 along c). The first transition at that point whose mean Kane energy is 1 eV or more lies 0.74 eV higher.", "Direct absorption that is under 1 per μm, but can still matter in a thick piece, begins at the least direct gap of 4.21 eV.", "Some polarisation reaches 1 per μm at 4.39 eV, and at 4.94 eV all of them do, a spread of 0.55 eV. By axis, it is first reached at 4.93 eV along a, 4.94 eV along b and 4.39 eV along c.", "Up to 11 eV, the mean ε₂, smoothed by 0.1 eV, has a peak of 4.2 at 8.7 eV."]}, "run_times": {"this_property": ["HSE06 single point with band energies (16 atoms, 12 k-points, bands at 4 k-points): 24 s on 16 vCPUs (Intel Xeon).", "r²SCAN+rVV10 single point with independent-particle optics (16 atoms, 48 k-points, 24-point k-mesh for the optics, 161 bands, k·p interpolation between the k-points): 45 s on 4 vCPUs (AMD EPYC).", "r²SCAN+rVV10 single point with independent-particle optics (16 atoms, 48 k-points, 1 k-point for the optics, 34 empty bands): 23 s on 4 vCPUs (AMD EPYC).", "Together these used 11 vCPU-minutes."]}}